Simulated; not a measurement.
{"formula": "W3MoTe8", "space_group": "P-6m2", "property": "band gap", "method": {"name": "HSE06, without phonons or spin–orbit coupling, but for the values that name the coupling", "program": "dft", "known_error": "In our tests on 150 semiconductors to which it gave 1 to 4 eV, HSE06 missed the measured gap by 0.3 eV on average, and was up to about 1 eV too narrow in ionic ones."}, "notes": ["HSE06's band edges were sought on its k-mesh, at points where the ground state's bands lie at or near their edges, and where its own levels pointed to a narrower gap. So a place that symmetry doesn't fix is usually taken from those bands, and is only rough.", "The change that spin–orbit coupling makes to the gap is from HSE06 made self-consistent with it.", "In our tests on 16 gaps under 4 eV, HSE06 with the coupling was 0.2 eV narrower than measured on average, and it can be 1 eV narrower in an ionic crystal.", "Coordinates of k are in the reciprocal axes of the conventional cell."], "structure": {"cell": {"a": 3.54, "c": 28.406}, "sites": [["W", "1a", 0, 0, 0], ["W", "2h", "1/3", "2/3", 0.2501], ["Mo", "1b", 0, 0, 0.5], ["Te", "2g", 0, 0, 0.1868], ["Te", "2g", 0, 0, 0.3134], ["Te", "2h", "1/3", "2/3", 0.0633], ["Te", "2h", "1/3", "2/3", 0.4368]], "relaxed_in": "r²SCAN+rVV10", "starting_structure": "a calculated one from the Alexandria database"}, "values": {"band_gap_eV": 1.2, "gap_type": "indirect", "valence_top_at": "K", "conduction_bottom_at": "near k = (0.2, 0.2, 0)", "least_direct_gap_eV": 1.24, "least_direct_gap_at": "K", "band_gap_with_spin_orbit_eV": 0.89, "gap_type_with_spin_orbit": "indirect, but nearly direct", "least_direct_gap_with_spin_orbit_eV": 0.92}, "ground_state": {"method": "r²SCAN+rVV10", "program": "dft", "energy_above_hull_meV_per_atom": 23, "band_gap_eV": 0.92, "band_gap_with_spin_orbit_eV": 0.7, "magnetic_order": "none"}, "run_times": {"this_property": ["HSE06 single point with band energies, 2 runs (12 atoms): 27 s (25 k-points, bands at 1 k-point) and 97 s (64 k-points, bands at 6 k-points) on 16 vCPUs (AMD EPYC).", "HSE06 single point (12 atoms, 64 k-points): 53 s on 16 vCPUs (AMD EPYC).", "HSE06+SOC single point with band energies (12 atoms, 25 k-points, bands at 1 k-point): 2.3 min on 32 vCPUs (AMD EPYC).", "Together these used 2.0 vCPU-hours."]}}